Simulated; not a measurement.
{"formula": "Cs2NaNpF6", "space_group": "Fm-3m", "property": "magnetic ground state among collinear orders", "method": {"name": "r²SCAN+U (U = 1 eV on Np)", "program": "dft", "known_error": "Our tests don't give its error for the magnetic order of a compound of Np or Pu, and it can choose the wrong order, or give one to a crystal that really has none."}, "notes": ["The moments are spins alone, and a site's is that within a sphere whose radius is about 0.4 of its atom's shortest bond.", "The values with spin–orbit coupling rest on a further run, with no atom moved and the spins started along c. All the others leave it out. A small change in an actinide's spin doesn't show that the coupling matters little.", "The moments on neptunium are the spins alone, without the orbital moment, which opposes the spin and is usually as large or larger. The real moments on neptunium, and their order, may be quite different, or they may vanish.", "With spin–orbit coupling a gap in r²SCAN+U is usually too narrow, so it needn't be nearer the real one than the gap without."], "caution": "Some of these results are doubtful; see the notes after them.", "values": {"magnetic_order": "ferromagnetic", "kind_of_order_is_decided_in_this_method": false, "net_moment_μB_per_formula_unit": 4.0, "magnetisation_T": 0.24, "site_moments_μB": {"Np": 3.43}, "with_spin_orbit": {"sizes_of_spin_moments_μB": {"Np": 3.3}, "net_spin_moment_μB_per_formula_unit": 3.88}, "without_it_on_the_same_k_points": {"sizes_of_spin_moments_μB": {"Np": 3.43}, "net_spin_moment_μB_per_formula_unit": 4.0}, "list_of_orders": [{"order": "parallel spins", "energy_meV_per_magnetic_atom": 0}, {"order": "spins opposed in 2/3 of the Np–Np pairs at 6.49 Å and 2/3 at 6.55 Å", "energy_meV_per_magnetic_atom": 0.0}, {"order": "spins opposed in none of the Np–Np pairs at 6.49 Å and all at 6.55 Å", "energy_meV_per_magnetic_atom": 0.1}, {"order": "spins opposed in 2/3 of the Np–Np pairs at 6.49 Å and 1/3 at 6.55 Å", "energy_meV_per_magnetic_atom": 0.1}]}, "structure": {"cell": {"a": 9.224}, "sites": [["Cs", "8c", 0.25, 0.25, 0.25], ["Na", "4a", 0, 0, 0], ["Np", "4b", 0.5, 0.5, 0.5], ["F", "24e", 0.25, 0, 0]], "relaxed_in": "r²SCAN+U (U = 1 eV on Np)", "starting_structure": "a calculated one from the Alexandria database"}, "ground_state": {"method": "r²SCAN+U", "program": "dft", "energy_above_hull_meV_per_atom": 6}, "notes_on_the_results": {"notes": ["By their coarse meshes of k-points, the list's energies can be several meV off.", "The lowest orders that were compared lie within 1 meV per magnetic atom of each other, so in this method the crystal would order only below about 10 K, if at all, unless other pairs of spins couple more strongly.", "The magnetic order is undecided, since the lowest states are too close to rank with confidence. One of them has opposed spins and no net moment, and the values are for another.", "This is the lowest state found from four collinear starts. The list's distances and energies, per Np, are from rougher runs with fewer k-points, on the structure relaxed from parallel spins. With the full k-points, and relaxed only where that promised a gain, the best other state lies within 0.1 meV per Np of it. The gap depends on the order: in r²SCAN+U and on the same k-points, another state, with opposed spins and no net moment, has a gap that is 0.07 eV wider.", "An order of the f orbitals strains the crystal by up to 0.9% and shifts atoms by up to 0.05 Å, which is averaged out in the structure that is given.", "The electrons with a U may settle in several states, and this is the lowest that a search found in this cell. The orbitals with a U have less symmetry than the starting structure, and the atoms were free to follow. A run that starts from free atoms' orbitals, with high parallel spins, ends instead in another insulating state. That lies 41 meV per atom above the lowest state that a search of the orbitals finds, with both on a starting guess that a learned potential had relaxed and DFT hadn't."]}}